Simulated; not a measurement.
{"formula": "Ca2Rh3P2", "space_group": "C2/m", "property": "plasma frequency and Fermi velocity", "method": {"name": "r²SCAN", "program": "The DFT code and BoltzTraP2 26.3.1", "known_error": "In our tests on 28 metals, its plasma frequencies missed the measured ones by 13% in the median and were mostly too high, most of all in the magnets Fe and FeSn, at 1.7 and 2.6 times the measured."}, "notes": ["BoltzTraP2 interpolated the bands from 466 irreducible k-points. The sums over the Fermi surface are at 300 K, without spin–orbit coupling. The plasma frequency is Drude's, unscreened. All electrons are taken to have one mean free path λ, which isn't calculated. Correlations that make electrons heavier are left out."], "values": {"plasma_frequency_eV": 3.42, "rms_fermi_velocity_1e5_m_per_s": 3.74, "resistivity_times_mean_free_path_1e-16_ohm_m2": 18.2, "lowest_plasma_frequency_eV": 1.82, "highest_plasma_frequency_eV": 4.39, "resistivity_times_mean_free_path_along_best_axis_1e-16_ohm_m2": 10.9, "resistivity_times_mean_free_path_along_worst_axis_1e-16_ohm_m2": 45.8}, "structure": {"cell": {"a": 10.427, "b": 3.685, "c": 7.013, "beta": 114.84}, "sites": [["Ca", "4i", 0.3691, 0, 0.2277], ["Rh", "2a", 0, 0, 0], ["Rh", "4i", 0.1429, 0, 0.4272], ["P", "4i", 0.3531, 0, 0.7681]], "relaxed_in": "r²SCAN", "starting_structure": "a calculated one from the Alexandria database"}, "ground_state": {"method": "r²SCAN", "program": "dft", "energy_above_hull_meV_per_atom": 103, "magnetic_order": "none"}, "notes_on_the_results": {"notes": ["The plasma frequency is 4.39 eV along b, 3.52 at 23° from the normal to the ab plane and 1.82 at 2° from [10−1], with a root mean square of 3.42. On their own k-mesh, these sums have 0.56 states per eV and atom at the Fermi level.", "The resistivity times λ is 10.9 × 10⁻¹⁶ Ω m² along b, 19.4 at 25° from [101] and 45.8 along [10−1], with a harmonic mean of 18.2."]}, "run_times": {"this_property": ["r²SCAN single point with band energies, 3 runs (7 atoms, 432 k-points): from 8 s (bands at 320 k-points) to 20 s (bands at 466 k-points) on 16 vCPUs, summing to 43 s.", "BoltzTraP2, band interpolation and Boltzmann transport, 2 runs (7 atoms, 5 bands): 4 s (198 irreducible k-points) and 5 s (466 irreducible k-points) on 4 vCPUs (AMD EPYC).", "Together these used 12 vCPU-minutes."]}}